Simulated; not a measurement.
{"formula": "Rb3OBr", "space_group": "Pm-3m", "property": "Seebeck coefficient against doping and temperature", "of": {"carriers": "electrons"}, "method": {"name": "Boltzmann equation at a constant relaxation time, on r²SCAN's bands with spin–orbit coupling and without rVV10", "program": "The DFT code and BoltzTraP2 26.3.1", "known_error": "In our tests on 18 doped crystals with gaps under 1 eV in r²SCAN, it missed 76 measured coefficients by 24 μV/K in the median, and nine in ten by under 100."}, "notes": ["BoltzTraP2 interpolated the bands from 162 k-points that symmetry leaves distinct, and misses further points near the edges by about 1 meV.", "Each mass is that of one parabolic band with as many electrons and the same conductivity or Seebeck coefficient. Those are of the electrons alone, and count the undoped crystal's own among them.", "While one sign of carrier conducts, the coefficient depends on how the relaxation time changes with energy, and not on its length. The second set of values has scattering in proportion to the density of states, which in doped crystals missed measurements by more, nearly always falling short, and sometimes had the wrong sign.", "The highest power factor is sought among the dopings of 10¹⁷ to 10²¹ per cm³ that give the coefficient the carriers' own sign, and leave the Fermi level within 0.5 eV of the gap.", "Doping only moves the Fermi level in the static crystal's bands, which is crude at 10²¹ per cm³. Phonon drag and polarons are left out, and whether the crystal can be so doped or so heated isn't calculated.", "The remaining notes are on the crystal's structure and ground state.", "A real form can lie above another if it is made at high pressure or temperature. DFT can also misrank two forms, as r²SCAN puts rutile above anatase, and hcp Co above bcc."], "caution": "Some of these results are doubtful; see the notes after them.", "values": {"net_doping_per_cm3": [1e+18, 1e+19, 1e+20, 1e+21], "seebeck_coefficient_microvolt_per_K": {"300 K": [-365, -178, -53, null], "600 K": [-456, -262, -101, null], "900 K": [-340, -311, -140, null]}, "seebeck_coefficient_with_scattering_by_density_of_states_microvolt_per_K": {"300 K": [-314, -136, -31, null], "600 K": [-404, -213, -64, null], "900 K": [-410, -262, -95, null]}, "conductivity_over_relaxation_time_1e18_per_ohm_m_s": {"300 K": [0.074, 0.73, 6.7, null], "600 K": [0.071, 0.7, 6.6, null], "900 K": [0.13, 0.69, 6.4, null]}, "undoped_seebeck_coefficient_microvolt_per_K": {"600 K": -366, "900 K": -233}, "undoped_seebeck_coefficient_with_scattering_by_density_of_states_microvolt_per_K": {"600 K": -676, "900 K": -444}, "undoped_conductivity_over_relaxation_time_1e18_per_ohm_m_s": {"600 K": 0.0035, "900 K": 0.093}, "undoped_carriers_of_each_sign_per_cm3": {"600 K": 3.9e+16, "900 K": 1.1e+18}, "fermi_level_above_the_conduction_band_bottom_eV": {"300 K": [-0.04, 0.03, 0.2, null], "600 K": [-0.14, -0.02, 0.19, null], "900 K": [-0.22, -0.08, 0.17, null]}, "conductivity_mass_in_electron_masses": {"300 K": [0.38, 0.38, 0.42, null], "600 K": [0.4, 0.4, 0.43, null], "900 K": [0.41, 0.42, 0.44, null]}, "seebeck_mass_in_electron_masses": {"300 K": [0.37, 0.37, 0.39, null], "600 K": [0.37, 0.38, 0.39, null], "900 K": [0.38, 0.38, 0.4, null]}, "highest_power_factor_over_relaxation_time_1e10_W_per_m_K2_s": {"300 K": 2.5, "600 K": 6.9, "900 K": 13}, "doping_at_that_power_factor_per_cm3": {"300 K": 2e+19, "600 K": 6e+19, "900 K": 1e+20}, "seebeck_coefficient_at_that_power_factor_microvolt_per_K": {"300 K": -133, "600 K": -132, "900 K": -132}, "gap_of_these_bands_eV": 0.83}, "structure": {"cell": {"a": 5.426}, "sites": [["Rb", "3c", 0, 0.5, 0.5], ["O", "1b", 0.5, 0.5, 0.5], ["Br", "1a", 0, 0, 0]], "relaxed_in": "r²SCAN+rVV10", "starting_structure": "a calculated one from the Materials Project"}, "ground_state": {"method": "r²SCAN+rVV10", "program": "dft", "energy_above_hull_meV_per_atom": 24, "magnetic_order": "none"}, "notes_on_the_results": {"notes": ["The undoped crystal's own electrons and holes change the coefficient by 10 μV/K or more up to 10¹⁸ per cm³ at 900 K, and the second set's often at heavier doping and lower temperature too. Those values hang on the gap, and on giving electrons and holes the same relaxation time. r²SCAN usually makes a gap too narrow. HSE06 gives these bands a gap of 1.61 eV.", "The bands have a gap of 0.83 eV, against a gap of 0.84 eV without spin–orbit coupling.", "Within 0.3 eV of their bottom, the conduction bands have minima at Γ (one valley).", "The undoped values hang on the gap, and the coefficient above all on the assumption that electrons and holes have the same relaxation time. At 600 K they hold only for a perfect crystal, since a real one's defects can outnumber so few carriers. At 300 K the gap is too wide for the sums to give them.", "A null Seebeck coefficient at one doping is where the Fermi level would lie over 0.5 eV beyond the gap, which wasn't calculated.", "The remaining notes are on the crystal's structure and ground state.", "The crystal lies 24 meV per atom above another structure of this formula, one built by analogy with a form of Rb₃OCl, in space group Pnma.", "At its size, the gap in r²SCAN+rVV10 is typically 20 to 40% too narrow, by our tests, and can be under half the real one."]}, "run_times": {"this_property": ["r²SCAN single point, 2 runs (5 atoms): 5 s (54 k-points) and 6 s (256 k-points) on 4 vCPUs (AMD EPYC).", "r²SCAN single point with band energies, 2 runs (5 atoms, 128 k-points): 6 s (bands at 2 k-points) and 8 s (bands at 48 k-points) on 4 vCPUs (AMD EPYC).", "r²SCAN+SOC single point with band energies (5 atoms, 108 k-points, bands at 19 k-points): 9 s on 4 vCPUs (AMD EPYC).", "r²SCAN+SOC single point with band energies, 2 runs (5 atoms, 108 k-points): 5 s (bands at 71 k-points) and 6 s (bands at 100 k-points) on 16 vCPUs (AMD EPYC).", "BoltzTraP2, band interpolation and Boltzmann transport (5 atoms, 4 bands, 162 irreducible k-points): 3 s on 4 vCPUs (AMD EPYC).", "BoltzTraP2, band interpolation and search for valleys (5 atoms, 4 bands, 162 irreducible k-points): 3 s on 4 vCPUs (AMD EPYC).", "Together these used 5.6 vCPU-minutes."]}}